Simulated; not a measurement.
{"formula": "Ag9Zn2Ga", "space_group": "P4/mmm", "property": "electric field gradients and quadrupole couplings", "method": {"name": "r²SCAN", "program": "dft", "known_error": "In our tests on 74 crystals, 83 quadrupole couplings of various elements lay typically 10% from the measured ones, and within 25% four times in five, though small ones can be far off."}, "notes": ["The gradients are for atoms at rest. Vzz is the tensor's principal value of largest size. A coupling is the size of eQVzz/h, for the isotope's tabulated quadrupole moment Q (Stone, IAEA, INDC(NDS)-0833, 2021). A site's number counts its element's sites in the structure's order."], "caution": "Some of these results are doubtful; see the notes after them.", "values": {"sites": {"Ag1": {"Vzz_1e21_V_per_m2": -3.79, "asymmetry": 0.0}, "Ag2": {"Vzz_1e21_V_per_m2": -3.52, "asymmetry": 0.07}, "Ag3": {"Vzz_1e21_V_per_m2": -3.28, "asymmetry": 0.0}, "Ag4": {"Vzz_1e21_V_per_m2": -3.33, "asymmetry": 0.1}, "Zn": {"Vzz_1e21_V_per_m2": 0.23, "asymmetry": 0.0, "isotope": "67Zn", "quadrupole_coupling_size_MHz": 0.677, "highest_NQR_line_MHz": 0.203}, "Ga": {"Vzz_1e21_V_per_m2": -0.36, "asymmetry": 0.0, "Vzz_axis": "along c", "isotope": "69Ga", "quadrupole_coupling_size_MHz": 1.5, "highest_NQR_line_MHz": 0.75}}}, "structure": {"cell": {"a": 4.051, "c": 12.15}, "sites": [["Ag", "1a", 0, 0, 0], ["Ag", "2e", 0, 0.5, 0.5], ["Ag", "2g", 0, 0, 0.3345], ["Ag", "4i", 0, 0.5, 0.169], ["Zn", "2h", 0.5, 0.5, 0.3348], ["Ga", "1c", 0.5, 0.5, 0]], "relaxed_in": "r²SCAN", "starting_structure": "a calculated one from the Alexandria database"}, "ground_state": {"method": "r²SCAN", "program": "dft", "energy_above_hull_meV_per_atom": 26, "magnetic_order": "none"}, "notes_on_the_results": {"notes": ["At Ga, a coarser mesh of k-points changes the gradient by 8%.", "By Löwdin's projections, Ga's p orbital along the axis of Vzz holds 0.96 electrons, and the two across it 0.88 each on average. These counts move charge from anions to cations, so they compare only between sites with like neighbours, and to about 0.03 electron. In our tests an imbalance of under 0.2 electron followed the gradient poorly.", "At Ag1, Ag2, Ag3, Ag4 and Zn, a coarser mesh of k-points may change the gradient by up to a quarter, or by 0.04 × 10²¹ V/m² where it is small."]}, "run_times": {"this_property": ["r²SCAN single point with electric field gradients (12 atoms, 968 k-points): 11 s on 16 vCPUs (AMD EPYC).", "r²SCAN single point with electric field gradients (12 atoms, 432 k-points): 25 s on 4 vCPUs (AMD EPYC).", "r²SCAN single point (12 atoms, 432 k-points): 38 s on 4 vCPUs (AMD EPYC).", "Together these used 7.1 vCPU-minutes."]}}